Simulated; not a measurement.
{"formula": "KUO3", "space_group": "Pm-3m", "property": "relaxed structure and formation energy", "method": {"name": "r²SCAN+U (U = 1 eV on uranium)", "program": "dft", "known_error": "On oxides and halides of Ce and uranium in our tests, it missed measured formation enthalpies by 0.04 eV per atom on average."}, "notes": ["The values with spin–orbit coupling rest on a further run, with no atom moved and the spins started along c. All the others leave it out.", "The hull is built from a list of measured and predicted phases of these elements, in the same method. Most of those were relaxed by a learned potential and then loosely by DFT, which in a few left the potential's cell as it was.", "The energies of the metals with a U, and of O₂, F₂ and Cl₂, each have a shift that is fitted to measured formation enthalpies.", "The formation energy is relative to bcc K, uranium's fitted energy and O₂'s fitted energy.", "Our list of phases has no other structure of this formula, so none was compared.", "The relaxed crystal is itself among the listed phases, one from the Materials Project.", "The moments on uranium are the spins alone, without the orbital moment, which opposes the spin and is usually as large or larger. The real moments on uranium, and their order, may be quite different, or they may vanish.", "Uranium has no stable isotope, so this crystal is radioactive.", "Its gap is called direct or indirect in the zone of the magnetic cell, which is twice as large as the crystal's primitive cell and folds its bands.", "The formation energy isn't corrected for spin–orbit coupling.", "In our tests on UO₂, CeO₂ and CeF₃, the gap in r²SCAN+U was about 1 to 3 eV too narrow (against the measured gaps in Chen and Kaltsoyannis, J. Phys. Chem. C 126, 11426, 2022; Lukens et al., Chemical Science, 2023; and Itoh et al., Journal of Luminescence, 2009).", "With spin–orbit coupling a gap in r²SCAN+U is usually too narrow, so it needn't be nearer the real one than the gap without.", "r²SCAN+U can choose the wrong magnetic order, or give one to a crystal that really has none."], "caution": "Some of these results are doubtful; see the notes after them.", "structure": {"cell": {"a": 4.308}, "sites": [["K", "1a", 0, 0, 0], ["U", "1b", 0.5, 0.5, 0.5], ["O", "3c", 0, 0.5, 0.5]], "relaxed_in": "r²SCAN+U (U = 1 eV on uranium)", "before_relaxation": {"source": "a calculated one from the Open Quantum Materials Database", "space_group": "R-3c", "cell": {"a": 6.124, "c": 14.988}, "sites": [["K", "6a", 0, 0, 0.25], ["U", "6b", 0, 0, 0], ["O", "18e", 0.468, 0, 0.25]]}}, "values": {"formation_energy_eV_per_atom": -3.177, "energy_above_hull_meV_per_atom": 0, "band_gap_eV": 2.45, "gap_is_direct": false, "least_direct_gap_eV": 2.46, "density_g_per_cm3": 6.75, "volume_Å3_per_atom": 15.99, "magnetic_order": "antiferromagnetic", "kind_of_order_is_decided_in_this_method": true, "net_moment_μB_per_formula_unit": 0.0, "band_gap_with_spin_orbit_eV": 2.01, "dimensions_of_bonding": 3, "is_polar": false, "nearest_neighbours_Å": {"U–O": 2.15, "K–O": 3.05}, "neighbours": {"K": "12 O at 3.05 Å [KO₁₂ cuboctahedron]", "U": "6 O at 2.15 Å [UO₆ octahedron]", "O": "2 U at 2.15 Å (180° apart) and 4 K at 3.05 Å"}, "shortest_distances_of_other_pairs_Å": {"K–U": 3.73}, "lowest_mixture_of_other_formulas": [{"formula": "K4U3O10", "space_group": "I4/mmm", "share_of_atoms": 0.85, "formation_energy_eV_per_atom": -3.011, "structure_is_from": "Alexandria"}, {"formula": "UO2", "space_group": "Cmce", "share_of_atoms": 0.15, "formation_energy_eV_per_atom": -3.696, "structure_is_from": "our own calculations"}], "energy_above_that_mixture_meV_per_atom": -64}, "measured": ["The measured magnetic order is antiferromagnetic, in a G-type pattern, at low temperature (quoted by Bes et al., Journal of Synchrotron Radiation, 2022).", "The measured ordered moment of its U atoms is about 0.2 μB, at a low temperature, by neutron diffraction, on a powder (Berghe et al., Journal of Solid State Chemistry, 2004). In U the orbital moment opposes the spin and is often the larger, so the measured moment can't be compared with a calculated spin, and any nearness of the two is chance.", "The measured Néel temperature is about 17 K, by magnetic susceptibility (quoted by Bes et al., Journal of Synchrotron Radiation, 2022).", "The measured valence of the f ion is 5.00, by x-ray absorption spectroscopy (quoted by Bes et al., Journal of Synchrotron Radiation, 2022).", "A real order can be non-collinear, or repeat over a longer distance than any of the few arrangements that are calculated.", "An ordered moment that is measured by neutrons includes the orbital part, and in an antiferromagnet is lowered by zero-point fluctuations of the spins, while a calculated one is the spin within a sphere.", "Measured: formation enthalpy -1522.9 kJ/mol (powder, 298.15 K, solution calorimetry)."], "notes_on_the_results": {"notes": ["DFT reaches this structure both by itself and after a learned potential has taken the relaxation's first steps. No distortion of lower symmetry was looked for, except any that an order of spins or orbitals brings, so the crystal may be unstable against one.", "The crystal's relaxation began in space group R-3c with 10 atoms in the primitive cell, and ended within 0.03 Å of the higher symmetry of space group Pm-3m.", "Through its 6 O, U shares corners with 6 U (U–O–U 180°). That count leaves out K.", "Occupations of the f shells' natural orbitals, out of 1 for each spin, with U = 1 eV on uranium: U, majority 1.00, 0.23 × 3, 0.08 × 3 and minority 0.17 × 3, 0.08 × 3, 0.00. These 5f orbitals are found without spin–orbit coupling, which would mix them, so the real states are combinations of them.", "The electrons with a U may settle in several states, and this is the lowest that a search found in this cell."]}, "run_times": {"relaxation_and_ground_state": ["The learned potential PET-OMat, first guess at the structure, which DFT may not use (10 atoms): 11 s on 4 vCPUs (Intel Xeon).", "r²SCAN+U single point, 13 runs: from 8 s (10 atoms, 4×4×4 k-mesh, light settings) to 99 s (20 atoms, 32 k-points, spin-polarised, light settings) on 4 vCPUs (Intel Xeon), summing to 7.8 min.", "r²SCAN+U search for the lowest filling of the orbitals, 3 runs (10 atoms, 16 k-points, spin-polarised, light settings): 11 to 51 s each on 4 vCPUs (Intel Xeon), summing to 1.8 min.", "r²SCAN+U relaxation, 2 runs (10 atoms, spin-polarised): 93 s (50 k-points, 7 steps) and 4.1 min (4×4×4 k-mesh, 18 steps) on 4 vCPUs (Intel Xeon).", "r²SCAN+U relaxation, 2 runs (10 atoms, spin-polarised): 34 s (4×4×4 k-mesh, 12 steps) and 42 s (6×6×6 k-mesh, 2 steps) on 16 vCPUs.", "r²SCAN+U single point with band energies, 2 runs (10 atoms, 6×6×6 k-mesh, spin-polarised): 7 s (bands at 18 k-points) and 9 s (bands at 81 k-points) on 16 vCPUs (AMD EPYC).", "r²SCAN+U single point with band energies (10 atoms, 50 k-points, bands at 12 k-points, spin-polarised): 17 s on 4 vCPUs (Intel Xeon).", "r²SCAN+U+SOC single point with band energies, 2 runs (10 atoms, 50 k-points): 1.7 min (bands at 12 k-points) and 6.3 min (with a search for the band edges over many further k-points) on 16 vCPUs (Intel Xeon).", "Together these used 3.6 vCPU-hours."]}}